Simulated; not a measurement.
{"formula": "MgNi3Rh3P4", "space_group": "P-6m2", "property": "electric field gradients and quadrupole couplings", "method": {"name": "r²SCAN", "program": "our DFT code", "known_error": "In our tests on 74 crystals, 83 quadrupole couplings of various elements lay typically 10% from the measured ones, and within 25% four times in five, though small ones can be far off."}, "notes": ["The gradients are for atoms at rest. Vzz is the tensor's principal value of largest size. A coupling is the size of eQVzz/h, for the isotope's tabulated quadrupole moment Q (Stone, IAEA, INDC(NDS)-0833, 2021). A site's number counts its element's sites in the structure's order.", "The gradient at Ni is less sure than the known error says. In our repeats of gradients over 0.3 × 10²¹ V/m² that passed our other checks, our DFT code's and VASP's sizes differed by over a quarter at 17 of 48 sites of Ni and 12 of 44 of Ir, against 4% of all others."], "caution": "Some of these results are doubtful; see the notes after them.", "structure": {"cell": {"a": 6.848, "c": 3.456}, "sites": [["Mg", "1a", 0, 0, 0], ["Ni", "3k", 0.1908, 0.8092, 0.5], ["Rh", "3j", 0.5289, 0.4711, 0], ["P", "1c", "1/3", "2/3", 0], ["P", "3k", 0.8204, 0.1796, 0.5]], "relaxed_in": "r²SCAN", "starting_structure": "a calculated one, made by putting other elements into a structure from the Materials Project or the Crystallography Open Database and relaxing it with the learned potential PET-OMat"}, "values": {"sites": {"Mg": {"Vzz_1e21_V_per_m2": -0.54, "asymmetry": 0.0, "Vzz_axis": "along c", "isotope": "25Mg", "quadrupole_coupling_size_MHz": 2.62, "highest_NQR_line_MHz": 0.785}, "Ni": {"Vzz_1e21_V_per_m2": 1.02, "asymmetry": 0.0, "isotope": "61Ni", "quadrupole_coupling_size_MHz": 4.0, "highest_NQR_line_MHz": 2.0}, "Rh": {"Vzz_1e21_V_per_m2": 2.57, "asymmetry": 0.63}, "P1": {"Vzz_1e21_V_per_m2": 0.82, "asymmetry": 0.0}, "P2": {"Vzz_1e21_V_per_m2": -2.27, "asymmetry": 0.19}}}, "ground_state": {"method": "r²SCAN", "program": "our DFT code", "energy_above_hull_meV_per_atom": 34, "magnetic_order": "none"}, "notes_on_the_results": {"notes": ["At Ni, Rh, P1 and P2, a coarser mesh of k-points may change the gradient by up to a quarter, or by 0.04 × 10²¹ V/m² where it is small."]}, "run_times": {"this_property": ["Our DFT code, r²SCAN single point with electric field gradients (11 atoms, 1,800 k-points): 18 s on 16 vCPUs (AMD EPYC).", "Our DFT code, r²SCAN single point with electric field gradients (11 atoms, 896 k-points): 35 s on 4 vCPUs (AMD EPYC).", "Together these used 7.1 vCPU-minutes."]}}